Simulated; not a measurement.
{"material": "PbHf₀.₂₅Ge₀.₇₅O₃/NaNb₀.₂₅Sb₀.₇₅O₃ on PbHf₀.₂₅Ge₀.₇₅O₃(001)", "family": "junctions of perovskite oxides", "design": {"substrate": "PbHf0.25Ge0.75O3", "face": "001", "first": "PbHf0.25Ge0.75O3", "second": "NaNb0.25Sb0.75O3"}, "junction": "PbHf₀.₂₅Ge₀.₇₅O₃/NaNb₀.₂₅Sb₀.₇₅O₃ on PbHf₀.₂₅Ge₀.₇₅O₃(001)", "structure": "perovskite", "substrate": "PbHf₀.₂₅Ge₀.₇₅O₃", "face": "(001)", "method": {"program": "dft", "version": "0.2.0 for most permittivities and relaxations of superlattices", "settings": "PAW at 520 eV. Each layer is relaxed in r²SCAN as a strained bulk crystal. Its band edges are those of a dielectric-dependent hybrid, which is PBE0 with its share of exact exchange set once to the inverse of the layer's electronic permittivity in r²SCAN. r²SCAN adds the shifts from a finer k-mesh and from spin–orbit coupling. The potentials at the atoms of an r²SCAN superlattice line up the two layers, whose middles are held while the interfaces relax, and the barriers are the mean of its two interfaces'."}, "check_against_measurements": {"summary": "The barrier for holes was compared with five measured junctions (Schafranek et al., 2011; Treske et al., 2015; Baniecki et al., 2017; Kim et al., 2019; Hoffmann et al., 2026), which are too few for a verdict. Two of the five are photoemission values that their authors think 0.3 and 0.4 eV too small, and two more junctions were left out since laboratories disagree. Its mean error was 0.58 eV in a value, more than the measured values' mean size of 0.34 eV, and 0.43 eV in a change between two junctions, which beats predicting no change (0.73 eV) only through one of the five. Two barriers calculated as 1.1 eV were measured as 0.16 and 0.30 eV, and one calculated as −0.54 eV as 0.15 eV. HSE06, which hadn't been chosen beforehand, did better on the same five, with 0.37 eV in a value and 0.16 eV in a change. The barrier for electrons did worse than predicting no change, with a mean error of 1.2 eV on six junctions, whose values were derived from valence offsets and gaps, or from tunnelling fits that their authors call underestimates (Kim et al., 2017 and 2019; Cho et al., 2021). Alloys and the gaps are unchecked.", "properties": {"barrier for holes": {"bar": "missed, with too few cases, an error in a change of 0.43 eV, against a bar of 0.35 and 0.73 for predicting no change, and an error in a value of 0.58 eV, against a bar of 0.17", "least_change_taken_as_resolved": "0.75 eV"}}, "failed": {"barrier for electrons": "an error in a change of 0.83 eV, against a bar of 0.13 and 0.27 for predicting no change"}}, "warnings": "An alloy is one small ordered cell, the interfaces are undoped, and the atoms don't vibrate. Whether a layer could be grown, or would relax its strain, separate or take another structure, is untested. Each bulk layer keeps a centre of inversion, so a ferroelectric is calculated unpolarised. The superlattice's free planes can polarise. In five junctions with a titanate, barring their moves in the plane changed the r²SCAN line-up by up to 0.05 eV. Relaxed in the DFT code's r²SCAN, eleven alloys' lattice constants lay from 0.1% below to 0.8% above the interpolated ones, so an alloy's strains can be out by that much. Two B cations in equal amounts are in rock-salt order, whose gap may be far from a random alloy's. The layers share an AO plane at one interface and a BO₂ plane at the other, and the barriers are the mean of the two. Those planes leave no charge even where the cations' valences differ, so any electron gas is left out.", "definitions": "The barrier for electrons is the second layer's conduction edge less the first's, and that for holes is the first's valence edge less the second's. Of the four methods, the last is the result, and the only one that the check against measurements speaks of. The substrate only sets the lattice in the plane. Strain is positive under tension, against a lattice that in an alloy is interpolated linearly between calculated ones.", "barriers_from_the_first_layer_into_the_second_eV": {"r²SCAN": {"electrons": -0.473, "holes": 0.758}, "HSE06": {"electrons": -0.576, "holes": 1.079}, "dielectric-dependent hybrid": {"electrons": -0.324, "holes": 1.425}, "that hybrid with spin–orbit coupling": {"electrons": -0.25, "holes": 1.425}}, "calculated_alignment": "staggered (type II)", "layers": [{"material": "PbHf₀.₂₅Ge₀.₇₅O₃", "is_an_ordered_model_of_an_alloy": true, "strains_along_the_cell_vectors_in_the_plane_percent": [0.0, 0.0], "principal_strains_in_the_plane_percent": [0.0, 0.0], "strain_along_the_growth_percent": 0.32, "mean_bonds_A": {"Hf–O": 2.06, "Ge–O": 1.922}, "mean_B_O_B_angles_degrees": {"in the plane": 178.8, "across the plane": 178.0}, "electronic_permittivity_r2scan": 5.84, "share_of_exact_exchange": 0.171, "orbitals_of_the_edges_r2scan": {"valence": {"O 2p": 0.684, "Ge 4p": 0.013, "Pb 6s": 0.297}, "conduction": {"O 2s": 0.14, "O 2p": 0.179, "Hf 6s": 0.03, "Hf 5d": 0.005, "Ge 4s": 0.563, "Pb 6s": 0.01, "Pb 6p": 0.068}}, "gap_eV": {"r²SCAN": 2.365, "HSE06": 3.126, "dielectric-dependent hybrid": 3.178, "that hybrid with spin–orbit coupling": 3.11}, "structure_before_relaxing_A": {"symbols": ["O", "O", "O", "O", "O", "O", "O", "O", "O", "O", "O", "O", "Hf", "Ge", "Ge", "Ge", "Pb", "Pb", "Pb", "Pb"], "cell": [[5.527, 0.0, 0.0], [0.0, 5.527, 0.0], [0.0, 0.0, 7.816]], "positions": [[1.243575, 1.519925, -0.195409], [4.007075, 1.243575, 0.195409], [1.519925, 4.283425, -0.195409], [4.283425, 4.007075, 0.195409], [0.276337, 0.0, 1.954], [2.487163, 2.7635, 1.954], [1.243575, 1.519925, 4.103409], [4.007075, 1.243575, 3.712591], [1.519925, 4.283425, 4.103409], [4.283425, 4.007075, 3.712591], [-0.276337, 0.0, 5.862], [3.039837, 2.7635, 5.862], [0.0, 0.0, 0.0], [2.7635, 2.7635, 0.0], [0.0, 0.0, 3.908], [2.7635, 2.7635, 3.908], [2.7635, 0.0, 1.954], [0.0, 2.7635, 1.954], [2.7635, 0.0, 5.862], [0.0, 2.7635, 5.862]]}, "structure_after_relaxing_A": {"symbols": ["O", "O", "O", "O", "O", "O", "O", "O", "O", "O", "O", "O", "Hf", "Ge", "Ge", "Ge", "Pb", "Pb", "Pb", "Pb"], "cell": [[5.527, 0.0, 0.0], [-0.0, 5.527, 0.0], [-0.005043, -0.000562, 7.841326]], "positions": [[1.448371, 1.449012, 7.820167], [4.07731, 1.4533, 0.015898], [1.444648, 4.073138, 7.825428], [4.073586, 4.077426, 0.021158], [0.022416, 0.003369, 2.075163], [2.716819, 2.756715, 2.038082], [1.373529, 1.383299, 3.946434], [4.14064, 1.375506, 3.90146], [1.381317, 4.150932, 3.939866], [4.148428, 4.143139, 3.894892], [5.499541, -0.003931, 5.766163], [2.805138, 2.769723, 5.803244], [0.0, -0.0, -0.0], [2.7635, 2.7635, -0.0], [-0.002521, -0.000281, 3.920663], [2.760979, 2.763219, 3.920663], [2.770528, 0.003104, 2.048501], [0.021024, 2.764405, 2.04814], [2.751429, -0.003666, 5.792825], [-0.026067, 2.762032, 5.793186]]}}, {"material": "NaNb₀.₂₅Sb₀.₇₅O₃", "is_an_ordered_model_of_an_alloy": true, "strains_along_the_cell_vectors_in_the_plane_percent": [1.56, 1.56], "principal_strains_in_the_plane_percent": [1.56, 1.56], "strain_along_the_growth_percent": -0.37, "mean_bonds_A": {"Nb–O": 1.985, "Sb–O": 1.99}, "mean_B_O_B_angles_degrees": {"in the plane": 156.3, "across the plane": 153.1}, "electronic_permittivity_r2scan": 4.16, "share_of_exact_exchange": 0.24, "orbitals_of_the_edges_r2scan": {"valence": {"O 2p": 0.996}, "conduction": {"O 2s": 0.179, "O 2p": 0.353, "Nb 5s": 0.018, "Nb 4d": 0.025, "Sb 5s": 0.371, "Na 3s": 0.051}}, "gap_eV": {"r²SCAN": 2.651, "HSE06": 3.629, "dielectric-dependent hybrid": 4.279, "that hybrid with spin–orbit coupling": 4.285}, "structure_before_relaxing_A": {"symbols": ["O", "O", "O", "O", "O", "O", "O", "O", "O", "O", "O", "O", "Nb", "Sb", "Sb", "Sb", "Na", "Na", "Na", "Na"], "cell": [[5.527, 0.0, 0.0], [0.0, 5.527, 0.0], [0.0, 0.0, 7.625756]], "positions": [[1.243575, 1.519925, -0.190623], [4.007075, 1.243575, 0.190623], [1.519925, 4.283425, -0.190623], [4.283425, 4.007075, 0.190623], [0.276381, 0.0, 1.906439], [2.487119, 2.7635, 1.906439], [1.243575, 1.519925, 4.003501], [4.007075, 1.243575, 3.622255], [1.519925, 4.283425, 4.003501], [4.283425, 4.007075, 3.622255], [-0.276381, 0.0, 5.719317], [3.039881, 2.7635, 5.719317], [0.0, 0.0, 0.0], [2.7635, 2.7635, 0.0], [0.0, 0.0, 3.812878], [2.7635, 2.7635, 3.812878], [2.7635, 0.0, 1.906439], [0.0, 2.7635, 1.906439], [2.7635, 0.0, 5.719317], [0.0, 2.7635, 5.719317]]}, "structure_after_relaxing_A": {"symbols": ["O", "O", "O", "O", "O", "O", "O", "O", "O", "O", "O", "O", "Nb", "Sb", "Sb", "Sb", "Na", "Na", "Na", "Na"], "cell": [[5.527, 0.0, 0.0], [0.0, 5.527, 0.0], [-0.00413, 0.007271, 7.668439]], "positions": [[1.218392, 1.548639, 7.381942], [3.979677, 1.224969, 0.296894], [1.543193, 4.309303, 7.371545], [4.304478, 3.985633, 0.286497], [0.416928, 0.069668, 1.924771], [2.282898, 2.87586, 1.920716], [1.168825, 1.592111, 4.167703], [3.930242, 1.182616, 3.483087], [1.592628, 4.351655, 4.185352], [4.354046, 3.942161, 3.500737], [5.105942, -0.062397, 5.743668], [3.239973, 2.658412, 5.747723], [0.0, 0.0, -0.0], [2.7635, 2.7635, -0.0], [-0.002065, 0.003636, 3.83422], [2.761435, 2.767136, 3.83422], [2.793168, -0.157047, 1.908362], [-0.04665, 2.611896, 1.912051], [2.729702, 0.164318, 5.760077], [0.04252, 2.922376, 5.756388]]}}], "superlattice": {"thicknesses_A": {"NaNb₀.₂₅Sb₀.₇₅O₃": 21.1, "PbHf₀.₂₅Ge₀.₇₅O₃": 25.5}, "atoms_held": [1, 3, 6, 8, 11, 14, 17, 20, 23, 26, 29, 31, 34, 36, 39, 42, 45, 48, 51, 53, 56, 59, 63, 66, 70, 73, 76, 79, 82, 85, 89, 92, 95, 98, 102, 105, 108, 111, 115, 118], "structure_before_relaxing_A": {"symbols": ["O", "O", "O", "O", "O", "O", "O", "O", "O", "O", "O", "O", "O", "O", "O", "O", "O", "O", "O", "O", "O", "O", "O", "O", "O", "O", "O", "O", "O", "O", "O", "O", "O", "Nb", "Nb", "Nb", "Sb", "Sb", "Sb", "Sb", "Sb", "Sb", "Sb", "Sb", "Na", "Na", "Na", "Na", "Na", "Na", "Na", "Na", "Na", "Na", "Na", "O", "O", "O", "O", "O", "O", "O", "O", "O", "O", "O", "O", "O", "O", "O", "O", "O", "O", "O", "O", "O", "O", "O", "O", "O", "O", "O", "O", "O", "O", "O", "O", "O", "O", "O", "O", "O", "O", "O", "Hf", "Hf", "Hf", "Ge", "Ge", "Ge", "Ge", "Ge", "Ge", "Ge", "Ge", "Ge", "Ge", "Pb", "Pb", "Pb", "Pb", "Pb", "Pb", "Pb", "Pb", "Pb", "Pb", "Pb", "Pb", "Pb"], "cell": [[5.527, 0.0, 0.0], [0.0, 5.527, 0.0], [-0.027747, 0.018169, 46.572517]], "positions": [[1.194775, 1.559536, 46.28602], [1.218392, 1.548639, 7.381942], [1.214262, 1.55591, 15.050381], [3.975547, 1.23224, 7.965333], [3.971417, 1.239511, 15.633772], [1.519576, 4.3202, 46.275623], [1.543193, 4.309303, 7.371545], [1.539063, 4.316574, 15.039984], [4.300348, 3.992904, 7.954936], [4.296218, 4.000175, 15.623375], [0.416928, 0.069668, 1.924771], [0.412798, 0.076939, 9.59321], [0.408668, 0.08421, 17.261649], [2.282898, 2.87586, 1.920716], [2.278768, 2.883131, 9.589155], [2.274638, 2.890402, 17.257594], [1.168825, 1.592111, 4.167703], [1.164695, 1.599382, 11.836142], [1.160565, 1.606653, 19.504581], [3.930242, 1.182616, 3.483087], [3.926112, 1.189887, 11.151526], [3.921982, 1.197158, 18.819965], [1.592628, 4.351655, 4.185352], [1.588498, 4.358926, 11.853791], [1.584368, 4.366197, 19.52223], [4.354046, 3.942161, 3.500737], [4.349916, 3.949432, 11.169176], [4.345786, 3.956703, 18.837615], [5.105942, 5.464603, 5.743668], [5.101812, 5.471874, 13.412107], [3.239973, 2.658412, 5.747723], [3.235843, 2.665683, 13.416162], [3.231713, 2.672954, 21.084601], [-0.0, -0.0, -0.0], [-0.00413, 0.007271, 7.668439], [-0.00826, 0.014542, 15.336878], [2.75937, 2.770771, 7.668439], [2.75524, 2.778042, 15.336878], [-0.002065, 0.003636, 3.83422], [-0.006195, 0.010907, 11.502659], [-0.010325, 0.018178, 19.171098], [2.761435, 2.767136, 3.83422], [2.757305, 2.774407, 11.502659], [2.753175, 2.781678, 19.171098], [2.793168, 5.369953, 1.908362], [2.789038, 5.377224, 9.576801], [2.784908, 5.384495, 17.24524], [5.48035, 2.611896, 1.912051], [5.47622, 2.619167, 9.58049], [5.47209, 2.626438, 17.248929], [2.729702, 0.164318, 5.760077], [2.725572, 0.171589, 13.428516], [0.04252, 2.922376, 5.756388], [0.03839, 2.929647, 13.424827], [0.03426, 2.936918, 21.093266], [1.440796, 1.469429, 23.02738], [1.435753, 1.468867, 30.868706], [1.43071, 1.468305, 38.710032], [4.064692, 1.473155, 23.064437], [4.059649, 1.472593, 30.905763], [4.054606, 1.472031, 38.747089], [4.07731, 1.4533, 0.015898], [1.437073, 4.093555, 23.032641], [1.43203, 4.092993, 30.873967], [1.426987, 4.092431, 38.715293], [4.060968, 4.097281, 23.069697], [4.055925, 4.096719, 30.911023], [4.050882, 4.096157, 38.752349], [4.073586, 4.077426, 0.021158], [0.009798, 0.023224, 25.123702], [0.004755, 0.022662, 32.965028], [-0.000288, 0.0221, 40.806354], [2.704201, 2.77657, 25.086621], [2.699158, 2.776008, 32.927947], [2.694115, 2.775446, 40.769273], [1.360911, 1.403154, 26.994973], [1.355868, 1.402592, 34.836299], [1.350825, 1.40203, 42.677625], [4.128022, 1.395361, 26.949999], [4.122979, 1.394799, 34.791325], [4.117936, 1.394237, 42.632651], [1.368699, 4.170787, 26.988405], [1.363656, 4.170225, 34.829731], [1.358613, 4.169663, 42.671057], [4.13581, 4.162994, 26.943431], [4.130767, 4.162432, 34.784757], [4.125724, 4.16187, 42.626083], [5.491966, 0.016486, 20.973376], [5.486923, 0.015924, 28.814702], [5.48188, 0.015362, 36.656028], [5.476837, 5.5418, 44.497354], [2.79252, 2.789578, 28.851783], [2.787477, 2.789016, 36.693109], [2.782434, 2.788454, 44.534435], [-0.012618, 0.019855, 23.048539], [-0.017661, 0.019293, 30.889865], [-0.022704, 0.018731, 38.731191], [2.750882, 2.783355, 23.048539], [2.745839, 2.782793, 30.889865], [2.740796, 2.782231, 38.731191], [2.7635, 2.7635, 0.0], [-0.015139, 0.019574, 26.969202], [-0.020182, 0.019012, 34.810528], [-0.025225, 0.01845, 42.651854], [2.748361, 2.783074, 26.969202], [2.743318, 2.782512, 34.810528], [2.738275, 2.78195, 42.651854], [2.75791, 0.022959, 25.09704], [2.752867, 0.022397, 32.938366], [2.747824, 0.021835, 40.779692], [0.008406, 2.78426, 25.096679], [0.003363, 2.783698, 32.938005], [-0.00168, 2.783136, 40.779331], [2.743854, 0.016751, 21.000038], [2.738811, 0.016189, 28.841364], [2.733768, 0.015627, 36.68269], [2.728725, 5.542065, 44.524016], [5.488315, 2.781887, 28.841725], [5.483272, 2.781325, 36.683051], [5.478229, 2.780763, 44.524377]]}, "structure_after_relaxing_A": {"symbols": ["O", "O", "O", "O", "O", "O", "O", "O", "O", "O", "O", "O", "O", "O", "O", "O", "O", "O", "O", "O", "O", "O", "O", "O", "O", "O", "O", "O", "O", "O", "O", "O", "O", "Nb", "Nb", "Nb", "Sb", "Sb", "Sb", "Sb", "Sb", "Sb", "Sb", "Sb", "Na", "Na", "Na", "Na", "Na", "Na", "Na", "Na", "Na", "Na", "Na", "O", "O", "O", "O", "O", "O", "O", "O", "O", "O", "O", "O", "O", "O", "O", "O", "O", "O", "O", "O", "O", "O", "O", "O", "O", "O", "O", "O", "O", "O", "O", "O", "O", "O", "O", "O", "O", "O", "O", "Hf", "Hf", "Hf", "Ge", "Ge", "Ge", "Ge", "Ge", "Ge", "Ge", "Ge", "Ge", "Ge", "Pb", "Pb", "Pb", "Pb", "Pb", "Pb", "Pb", "Pb", "Pb", "Pb", "Pb", "Pb", "Pb"], "cell": [[5.527, 0.0, 0.0], [0.0, 5.527, 0.0], [-0.027747, 0.018169, 46.572517]], "positions": [[1.364163, 1.454612, 46.387204], [1.218392, 1.548639, 7.381942], [1.212713, 1.556469, 15.029579], [3.975547, 1.23224, 7.965333], [3.965131, 1.228237, 15.614103], [1.389974, 4.168214, 46.380961], [1.543193, 4.309303, 7.371545], [1.543832, 4.316472, 15.053428], [4.300348, 3.992904, 7.954936], [4.303583, 3.992577, 15.618811], [0.328285, 0.041074, 1.911817], [0.412798, 0.076939, 9.59321], [0.390109, 0.128469, 17.238148], [2.387103, 2.847959, 1.863561], [2.278768, 2.883131, 9.589155], [2.298663, 2.830596, 17.246748], [1.14792, 1.599162, 4.109186], [1.164695, 1.599382, 11.836142], [1.133315, 1.636029, 19.48326], [3.900846, 1.13552, 3.491751], [3.926112, 1.189887, 11.151526], [3.900991, 1.170512, 18.873702], [1.604387, 4.362527, 4.126585], [1.588498, 4.358926, 11.853791], [1.604525, 4.395088, 19.343828], [4.391225, 3.904105, 3.515945], [4.349916, 3.949432, 11.169176], [4.342256, 3.961051, 18.819051], [5.112477, 5.46262, 5.747225], [5.101812, 5.471874, 13.412107], [3.213201, 2.656366, 5.731519], [3.235843, 2.665683, 13.416162], [3.096603, 2.827088, 21.099295], [-0.012807, 0.001301, 0.029357], [-0.00413, 0.007271, 7.668439], [-0.011653, 0.019348, 15.321509], [2.75937, 2.770771, 7.668439], [2.758373, 2.773947, 15.330262], [-0.016594, -0.00173, 3.840844], [-0.006195, 0.010907, 11.502659], [-0.007123, 0.016696, 19.133064], [2.768562, 2.760512, 3.790204], [2.757305, 2.774407, 11.502659], [2.75333, 2.774962, 19.168423], [2.74525, 5.408438, 1.826803], [2.789038, 5.377224, 9.576801], [2.773243, 5.381153, 17.225755], [5.523306, 2.684085, 1.827462], [5.47622, 2.619167, 9.58049], [5.491586, 2.64105, 17.234071], [2.726133, 0.161847, 5.736534], [2.725572, 0.171589, 13.428516], [0.036671, 2.911331, 5.733707], [0.03839, 2.929647, 13.424827], [-0.005043, 2.8344, 21.288087], [1.431921, 1.496952, 22.969358], [1.435753, 1.468867, 30.868706], [1.425624, 1.475607, 38.707108], [4.061437, 1.464356, 23.201502], [4.059649, 1.472593, 30.905763], [4.051708, 1.476974, 38.771659], [4.100609, 1.416466, 0.111107], [1.456348, 4.107944, 22.986409], [1.43203, 4.092993, 30.873967], [1.426675, 4.097905, 38.706677], [4.066433, 4.111033, 23.234681], [4.055925, 4.096719, 30.911023], [4.045937, 4.101308, 38.775328], [4.125325, 4.123255, 0.103147], [0.067286, 0.027651, 25.16433], [0.004755, 0.022662, 32.965028], [0.040558, 0.028817, 40.826034], [2.616555, 2.77729, 25.118708], [2.699158, 2.776008, 32.927947], [2.628159, 2.819358, 40.798343], [1.362906, 1.400288, 27.072854], [1.355868, 1.402592, 34.836299], [1.34805, 1.418569, 42.75452], [4.127633, 1.403119, 26.939187], [4.122979, 1.394799, 34.791325], [4.12457, 1.415326, 42.594795], [1.360543, 4.165892, 27.059914], [1.363656, 4.170225, 34.829731], [1.350111, 4.185584, 42.759513], [4.123944, 4.168726, 26.927902], [4.130767, 4.162432, 34.784757], [4.11063, 4.186927, 42.597809], [5.288065, -0.079051, 21.055325], [5.450647, 0.014658, 28.829515], [5.48188, 0.015362, 36.656028], [5.389402, 5.568538, 44.545091], [2.829925, 2.791728, 28.871786], [2.787477, 2.789016, 36.693109], [2.8801, 2.808607, 44.581529], [-0.003211, 0.029988, 23.100543], [-0.017661, 0.019293, 30.889865], [-0.022506, 0.023159, 38.741823], [2.770121, 2.790808, 23.102343], [2.745839, 2.782793, 30.889865], [2.737528, 2.782968, 38.731664], [2.736329, 2.760121, 0.029143], [-0.002288, 0.023108, 26.995856], [-0.020182, 0.019012, 34.810528], [-0.038536, 0.022803, 42.679325], [2.729148, 2.781691, 26.995184], [2.743318, 2.782512, 34.810528], [2.75846, 2.774972, 42.679238], [2.787918, 0.014525, 25.148471], [2.752867, 0.022397, 32.938366], [2.754502, -0.026196, 40.796931], [-0.008628, 2.790497, 25.120299], [0.003363, 2.783698, 32.938005], [0.025759, 2.773819, 40.798075], [2.753086, 0.031089, 21.262586], [2.741127, 0.016486, 28.863281], [2.733768, 0.015627, 36.68269], [2.699631, 5.525268, 44.556894], [5.469468, 2.783706, 28.858103], [5.483272, 2.781325, 36.683051], [5.504557, 2.773494, 44.5563]]}}, "run_times": ["r²SCAN relaxation of a strained layer in the DFT code, 4 runs (20 atoms): 67 to 164 s each on 16 vCPUs (AMD EPYC, Intel Xeon).", "r²SCAN bands and permittivity of a strained layer in the DFT code, 2 runs (20 atoms): 107 to 111 s each on 16 vCPUs (AMD EPYC, Intel Xeon).", "r²SCAN, HSE06, dielectric-dependent hybrid and spin–orbit levels of a strained layer in the DFT code, 2 runs (20 atoms): 186 to 371 s each on 16 vCPUs (AMD EPYC).", "r²SCAN relaxation of the superlattice (120 atoms): 550 s on 16 vCPUs (Intel Xeon)."]}